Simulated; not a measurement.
{"formula": "Zr2(AsO4)2(SO4)", "space_group": "Cc", "property": "electric field gradients and quadrupole couplings", "method": {"name": "r²SCAN", "program": "dft", "known_error": "In our tests on 74 crystals, 83 quadrupole couplings of various elements lay typically 10% from the measured ones, and within 25% four times in five, though small ones can be far off."}, "notes": ["The gradients are for atoms at rest. Vzz is the tensor's principal value of largest size. A coupling is the size of eQVzz/h, for the isotope's tabulated quadrupole moment Q (Stone, IAEA, INDC(NDS)-0833, 2021). A site's number counts its element's sites in the structure's order.", "The remaining notes are on the crystal's structure and ground state.", "The gap in r²SCAN is typically 20 to 30% too narrow, by our tests."], "caution": "Some of these results are doubtful; see the notes after them.", "structure": {"cell": {"a": 15.837, "b": 9.092, "c": 9.525, "beta": 124.76}, "sites": [["Zr", "4a", 0, 0.2485, 0], ["Zr", "4a", 0.2227, 0.2493, 0.6481], ["As", "4a", 0.1065, 0.032, 0.8182], ["As", "4a", 0.253, 0.3945, 0.3323], ["S", "4a", 0.4692, 0.1085, 0.8229], ["O", "4a", 0.0233, 0.0709, 0.1476], ["O", "4a", 0.0377, 0.1417, 0.8588], ["O", "4a", 0.0625, 0.3224, 0.4693], ["O", "4a", 0.1433, 0.3247, 0.1662], ["O", "4a", 0.1772, 0.1351, 0.7772], ["O", "4a", 0.1857, 0.0751, 0.486], ["O", "4a", 0.2591, 0.3742, 0.5121], ["O", "4a", 0.2568, 0.4256, 0.8017], ["O", "4a", 0.3484, 0.3028, 0.3446], ["O", "4a", 0.3789, 0.1775, 0.8056], ["O", "4a", 0.4684, 0.0496, 0.3555], ["O", "4a", 0.4634, 0.1274, 0.6647]], "relaxed_in": "r²SCAN", "starting_structure": "a guess, made by putting other elements into another crystal's structure, and relaxing or resizing it with learned potentials"}, "values": {"sites": {"Zr1": {"Vzz_1e21_V_per_m2": -10.4, "asymmetry": 0.24, "isotope": "91Zr", "quadrupole_coupling_size_MHz": 44.2, "highest_NQR_line_MHz": 13.1}, "Zr2": {"Vzz_1e21_V_per_m2": 14.3, "asymmetry": 0.16, "isotope": "91Zr", "quadrupole_coupling_size_MHz": 60.7, "highest_NQR_line_MHz": 18.1}, "As1": {"Vzz_1e21_V_per_m2": -1.21, "asymmetry": 0.55, "Vzz_axis": "at 28° to its shortest bond (to O)", "isotope": "75As", "quadrupole_coupling_size_MHz": 9.1, "highest_NQR_line_MHz": 4.77}, "As2": {"Vzz_1e21_V_per_m2": 1.51, "asymmetry": 0.42, "Vzz_axis": "towards a neighbouring O", "isotope": "75As", "quadrupole_coupling_size_MHz": 11.3, "highest_NQR_line_MHz": 5.83}, "S": {"Vzz_1e21_V_per_m2": -0.96, "asymmetry": 0.97, "isotope": "33S", "quadrupole_coupling_size_MHz": 1.62, "highest_NQR_line_MHz": 0.927}, "O1": {"Vzz_1e21_V_per_m2": 12.8, "asymmetry": 0.0, "isotope": "17O", "quadrupole_coupling_size_MHz": 7.93, "highest_NQR_line_MHz": 2.38}, "O2": {"Vzz_1e21_V_per_m2": 12.9, "asymmetry": 0.08, "isotope": "17O", "quadrupole_coupling_size_MHz": 7.97, "highest_NQR_line_MHz": 2.39}, "O3": {"Vzz_1e21_V_per_m2": 14.7, "asymmetry": 0.01, "isotope": "17O", "quadrupole_coupling_size_MHz": 9.11, "highest_NQR_line_MHz": 2.73}, "O4": {"Vzz_1e21_V_per_m2": 12.2, "asymmetry": 0.05, "isotope": "17O", "quadrupole_coupling_size_MHz": 7.56, "highest_NQR_line_MHz": 2.27}, "O5": {"Vzz_1e21_V_per_m2": 12.8, "asymmetry": 0.09, "isotope": "17O", "quadrupole_coupling_size_MHz": 7.9, "highest_NQR_line_MHz": 2.37}, "O6": {"Vzz_1e21_V_per_m2": 12.9, "asymmetry": 0.07, "isotope": "17O", "quadrupole_coupling_size_MHz": 7.98, "highest_NQR_line_MHz": 2.39}, "O7": {"Vzz_1e21_V_per_m2": 12.5, "asymmetry": 0.08, "isotope": "17O", "quadrupole_coupling_size_MHz": 7.76, "highest_NQR_line_MHz": 2.32}, "O8": {"Vzz_1e21_V_per_m2": 12.6, "asymmetry": 0.14, "isotope": "17O", "quadrupole_coupling_size_MHz": 7.82, "highest_NQR_line_MHz": 2.34}, "O9": {"Vzz_1e21_V_per_m2": 12.6, "asymmetry": 0.04, "isotope": "17O", "quadrupole_coupling_size_MHz": 7.82, "highest_NQR_line_MHz": 2.34}, "O10": {"Vzz_1e21_V_per_m2": 14.6, "asymmetry": 0.06, "isotope": "17O", "quadrupole_coupling_size_MHz": 9.02, "highest_NQR_line_MHz": 2.71}, "O11": {"Vzz_1e21_V_per_m2": 14.4, "asymmetry": 0.05, "isotope": "17O", "quadrupole_coupling_size_MHz": 8.93, "highest_NQR_line_MHz": 2.68}, "O12": {"Vzz_1e21_V_per_m2": 14.5, "asymmetry": 0.05, "isotope": "17O", "quadrupole_coupling_size_MHz": 8.95, "highest_NQR_line_MHz": 2.68}}}, "ground_state": {"method": "r²SCAN", "program": "dft", "energy_above_hull_meV_per_atom": 0, "magnetic_order": "none"}, "notes_on_the_results": {"notes": ["By Löwdin's projections, As1's p orbital along the axis of Vzz holds 0.64 electrons, and the two across it 0.64 each on average; As2's p orbital along the axis of Vzz holds 0.63 electrons, and the two across it 0.64 each on average. These counts move charge from anions to cations, so they compare only between sites with like neighbours, and to about 0.03 electron. In our tests an imbalance of under 0.2 electron followed the gradient poorly.", "Where the asymmetry is near 1, Vzz's sign and axis say little."]}, "run_times": {"this_property": ["r²SCAN single point with electric field gradients (34 atoms, 4×4×4 k-mesh): 26 s on 16 vCPUs (AMD EPYC).", "r²SCAN single point (34 atoms, 4×4×4 k-mesh): 50 s on 16 vCPUs (Intel Xeon).", "Together these used 20 vCPU-minutes."]}}